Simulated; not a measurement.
{"reaction": "La(iPr-amd)3 → La(iPr-amd)2 + iPr-amd", "what": "Loss of iPr-amd from tris(N,N'-diisopropylacetamidinato)lanthanum as a radical, in the gas", "ligands": {"iPr-amd": "N,N'-diisopropylacetamidinato"}, "about": "Each species is calculated as one uncharged molecule in vacuum, in its lowest form found, whatever its form in a real solid, liquid or vapour. Molecules are chosen to fill series, and some have never been made.", "series": ["Loss of iPr-amd from M(iPr-amd)3 as a radical, in the gas", "Loss of X from LaX3 as a radical, in the gas"], "method": {"program": "The DFT code, in Gaussian basis sets, with all electrons and scalar relativity (X2C).", "structures": "Shapes, conformers and spins were searched with the learned potential OrbMol-v2. The lowest few of each spin were then relaxed in PBE0-D3(BJ), which also gave the harmonic vibrations. That used x2c-TZVPPall on C and H, and the energies' basis on other atoms.", "energies": "Single points on those structures, each with a search for lower electronic states, in x2c-TZVPPall (quadruple zeta from K on) with added diffuse functions, and with no counterpoise correction. Open shells are unrestricted, and so is a singlet where that lowers it. Each species has the spin that is lowest in ωB97M-V, which is the main method. ωB97M(2) is a double hybrid. Its second-order term can fail badly for a partly filled d shell, above all in the first row.", "thermal_terms": "An ideal gas at 1 bar, of rigid rotors with PBE0-D3(BJ)'s unscaled harmonic vibrations. The entropy of modes under about 100 cm⁻¹ is damped by Grimme's formula. Only one conformer counts, so entropies and free energies of floppy molecules are rough. All the methods share these terms, and the spin–orbit shift.", "charges_and_bond_orders": "Intrinsic charges and spin populations come from the DFT code's own form of intrinsic atomic orbitals, and bond orders are Wiberg–Mayer indices in similar orbitals.", "spin_orbit_coupling": "Its shift is that of self-consistent two-component PBE0, in a triple-zeta basis with spin–orbit core potentials on heavy atoms. A light degenerate radical has its first-order lowering instead, and a free F, Cl or Br atom has its hydride's shift plus that lowering (an atom's from the DFT code's built-in PBE atom)."}, "check_against_measurements": "This reaction counts as unchecked, as the check had too few cases like it. On 30 measured transition metals' bond enthalpies (nearly all to F, Cl or methyl, and none of them to Zr or Hf), ωB97M-V is off by a mean of 18 kJ/mol (4.8%), and passes the marks that were set beforehand.", "check_of_the_search": "Of 139 random reactions that were searched again, with 2.5 times the effort and other random starts, 0 of 263 species and 2 of 32 saddles came out over 4 kJ/mol lower. The largest fall in a barrier was 41 kJ/mol (13%). The reaction enthalpies moved by a mean of 0.1 kJ/mol (0.04%). That leaves out 1 whose repeat hadn't ended.", "doubts": ["Some of these results are doubtful; see the notes after them."], "products_less_reactants": {"enthalpy_at_298_K_kJ_per_mol": {"ωB97M-V": 490.9, "PBE0-D3(BJ)": 457.1, "r²SCAN-D4": 441.8, "ωB97M(2)": 476.8}, "agreement": "The 4 values agree on its sign. They span 49 kJ/mol, or 10% of ωB97M-V's.", "its_parts_kJ_per_mol": {"ωB97M-V electronic energy": 499.2, "spin–orbit shift": -0.3, "PBE0-D3(BJ) zero-point energy": -6.8, "heating to 298 K": -1.1}, "PBE0-D3(BJ)_entropy_at_298_K_J_per_mol_K": 230, "ωB97M-V_Gibbs_energy_at_1_bar_kJ_per_mol": {"298 K": 422, "500 K": 373, "700 K": 323}, "D3(BJ)_dispersion's_part_of_PBE0's_value_kJ_per_mol": 56.1}, "the_broken_bond_in_PBE0-D3(BJ)": {"ligand": "iPr-amd", "binds": "by 2 of its 2 possible donor atoms", "distances_Å": {"La–N": [2.516, 2.527]}, "sum_of_those_bonds'_orders": 0.91, "ligand's_intrinsic_charge_e": -0.41, "ligand's_Bader_charge_e": -0.73, "electronic_energy_to_part_the_unrelaxed_fragments_kJ_per_mol": 507, "their_relaxation_afterwards_kJ_per_mol": {"the rest": -16, "the ligand": -27}}, "ceilings_on_the_rate": {"method": "A rough ceiling, as no path was searched: the equilibrium constant, times the rate at which the two products would rejoin if every collision of hard spheres 5 Å across did so, and at most kT/h. A barrier to rejoining, a change of spin or the need to line up makes the real rate lower, perhaps by powers of ten. It's the forward rate alone, in the high-pressure limit, so a small molecule at a reactor's pressure can be far slower, and a surface far faster. The rates aren't checked against measurements, and an error of 10 kJ/mol changes one 8-fold at 300 °C. The methods share their entropies, whose error can be tenfold too, and isn't in the spread.", "200 °C": {"log10_of_the_rate_per_s": {"ωB97M-V": -32.3, "PBE0-D3(BJ)": -28.6, "r²SCAN-D4": -26.9, "ωB97M(2)": -30.7}, "spread_across_methods_in_powers_of_ten": 5.4, "in_ωB97M-V": {"set_by": "the products' parting", "ΔH_kJ_per_mol": 489, "log10_of_the_prefactor_of_exp(−ΔH/RT)_per_s": 21.6}}, "300 °C": {"log10_of_the_rate_per_s": {"ωB97M-V": -22.8, "PBE0-D3(BJ)": -19.7, "r²SCAN-D4": -18.3, "ωB97M(2)": -21.5}, "spread_across_methods_in_powers_of_ten": 4.5, "in_ωB97M-V": {"set_by": "the products' parting", "ΔH_kJ_per_mol": 487, "log10_of_the_prefactor_of_exp(−ΔH/RT)_per_s": 21.6}}, "400 °C": {"log10_of_the_rate_per_s": {"ωB97M-V": -16.1, "PBE0-D3(BJ)": -13.5, "r²SCAN-D4": -12.3, "ωB97M(2)": -15.0}, "spread_across_methods_in_powers_of_ten": 3.8, "in_ωB97M-V": {"set_by": "the products' parting", "ΔH_kJ_per_mol": 486, "log10_of_the_prefactor_of_exp(−ΔH/RT)_per_s": 21.6}}}, "species": [{"species": "La(iPr-amd)3", "name": "tris(N,N'-diisopropylacetamidinato)lanthanum", "formula": "C24H51LaN6", "spin": "singlet", "starts_relaxed": {"by the learned potential": 52, "by DFT, until clearly higher": 3}, "in_PBE0-D3(BJ)": {"bonds_to_the_centre": [{"ligand": "iPr-amd", "count": 1, "binds": "by 2 of its 2 possible donor atoms", "distances_Å": {"La–N": [2.498, 2.533]}, "sum_of_those_bonds'_orders": 0.91, "ligand's_intrinsic_charge_e": -0.41}, {"ligand": "iPr-amd", "count": 1, "binds": "by 2 of its 2 possible donor atoms", "distances_Å": {"La–N": [2.487, 2.53]}, "sum_of_those_bonds'_orders": 0.92, "ligand's_intrinsic_charge_e": -0.4}, {"ligand": "iPr-amd", "count": 1, "binds": "by 2 of its 2 possible donor atoms", "distances_Å": {"La–N": [2.516, 2.527]}, "sum_of_those_bonds'_orders": 0.91, "ligand's_intrinsic_charge_e": -0.41}], "angles_degrees": {"N–La–N": [53, 98, 99, 101, 102, 103, 112, 113, 114, 141, 146, 158]}, "centre's_charge_e": {"intrinsic": 1.21, "Bader": 2.18}, "dipole_moment_D": 1.03, "highest_filled_level_eV": -5.43, "orbital_gap_eV": 5.13, "zero_point_energy_kJ_per_mol": 1917.7, "entropy_at_298_K_J_per_mol_K": 1006, "strongest_harmonic_infrared_bands_[cm⁻¹,km/mol]": [[1240, 292], [1458, 276], [1558, 372], [1568, 1246], [3123, 423]], "atoms_Å": "La 0.000 0.000 0.000; C -3.816 -0.031 -0.514; C -3.584 -0.315 0.961; C -4.320 0.712 1.815; N -2.164 -0.290 1.213; C -1.611 -0.805 2.306; C -2.392 -1.608 3.316; N -0.310 -0.600 2.442; C 0.453 -1.222 3.499; C 1.538 -0.261 3.960; C 1.066 -2.537 3.027; H -3.393 0.941 -0.784; H -4.881 -0.017 -0.752; H -3.342 -0.788 -1.141; H -4.010 -1.308 1.171; H -5.393 0.704 1.607; H -4.178 0.521 2.879; H -3.933 1.712 1.601; H -2.403 -1.093 4.279; H -3.420 -1.767 3.004; H -1.925 -2.581 3.474; H -0.184 -1.435 4.367; H 2.132 -0.695 4.768; H 2.212 -0.029 3.133; H 1.101 0.675 4.311; H 1.716 -2.355 2.167; H 1.661 -3.006 3.815; H 0.293 -3.242 2.714; C 1.691 2.992 1.658; C 1.234 3.481 0.292; C 0.304 4.679 0.444; N 0.580 2.388 -0.384; C 0.393 2.346 -1.699; C 0.945 3.388 -2.636; N -0.295 1.307 -2.146; C -0.444 1.044 -3.559; C 0.694 0.169 -4.078; C -1.783 0.365 -3.797; H 2.181 3.788 2.222; H 0.836 2.639 2.241; H 2.398 2.165 1.561; H 2.132 3.808 -0.253; H -0.025 5.051 -0.528; H -0.585 4.386 1.007; H 0.796 5.498 0.975; H 1.552 2.922 -3.413; H 0.128 3.913 -3.135; H 1.555 4.123 -2.119; H -0.445 1.980 -4.132; H 0.571 -0.055 -5.141; H 0.716 -0.774 -3.527; H 1.661 0.656 -3.941; H -1.825 -0.585 -3.258; H -2.603 0.989 -3.439; H -1.938 0.157 -4.858; C -1.555 -3.565 -0.498; C -0.214 -3.539 -1.216; C -0.410 -3.713 -2.718; N 0.461 -2.303 -0.902; C 1.783 -2.178 -0.917; C 2.702 -3.285 -1.366; N 2.258 -1.008 -0.517; C 3.665 -0.690 -0.583; C 3.843 0.711 -1.151; C 4.316 -0.799 0.791; H -2.087 -4.498 -0.692; H -1.418 -3.458 0.579; H -2.187 -2.740 -0.837; H 0.359 -4.400 -0.844; H -0.927 -4.648 -2.945; H -1.005 -2.887 -3.114; H 0.547 -3.714 -3.244; H 3.523 -3.419 -0.662; H 3.140 -3.032 -2.334; H 2.180 -4.232 -1.475; H 4.190 -1.379 -1.256; H 3.415 0.775 -2.153; H 4.899 0.984 -1.206; H 3.331 1.445 -0.525; H 3.847 -0.097 1.485; H 5.383 -0.569 0.746; H 4.196 -1.802 1.204"}}, {"species": "La(iPr-amd)2", "name": "bis(N,N'-diisopropylacetamidinato)lanthanum", "formula": "C16H34LaN4", "spin": "doublet", "⟨S²⟩_in_ωB97M-V": 0.751, "starts_relaxed": {"by the learned potential": 48, "by DFT, until clearly higher": 3}, "in_PBE0-D3(BJ)": {"bonds_to_the_centre": [{"ligand": "iPr-amd", "count": 2, "binds": "by 2 of its 2 possible donor atoms", "distances_Å": {"La–N": [2.431, 2.5]}, "sum_of_those_bonds'_orders": 1.04, "ligand's_intrinsic_charge_e": -0.36}], "angles_degrees": {"N–La–N": [54, 120, 121, 131, 169]}, "centre's_charge_e": {"intrinsic": 0.71, "Bader": 1.53}, "centre's_intrinsic_spin_population": 0.95, "dipole_moment_D": 2.74, "highest_filled_level_eV": -2.63, "orbital_gap_eV": 1.9, "zero_point_energy_kJ_per_mol": 1278.1, "entropy_at_298_K_J_per_mol_K": 769, "strongest_harmonic_infrared_bands_[cm⁻¹,km/mol]": [[1244, 223], [1405, 160], [1549, 620], [3117, 264], [3126, 157]], "atoms_Å": "La 0.000 0.000 0.000; C -2.066 1.687 2.761; C -1.746 2.729 1.703; C -3.021 3.180 1.000; N -0.795 2.162 0.775; C -0.069 2.898 -0.065; C -0.055 4.403 -0.025; N 0.640 2.220 -0.956; C 1.573 2.882 -1.841; C 1.655 2.110 -3.147; C 2.953 2.991 -1.200; H -2.522 0.807 2.298; H -2.768 2.078 3.500; H -1.160 1.369 3.282; H -1.311 3.595 2.221; H -3.741 3.590 1.712; H -2.814 3.943 0.248; H -3.483 2.329 0.493; H -0.530 4.804 -0.923; H -0.583 4.794 0.841; H 0.968 4.777 -0.004; H 1.225 3.895 -2.081; H 2.351 2.585 -3.841; H 2.006 1.090 -2.964; H 0.675 2.052 -3.625; H 3.333 1.992 -0.969; H 3.661 3.486 -1.867; H 2.913 3.551 -0.263; C -1.235 -2.125 3.193; C -1.204 -2.982 1.939; C -0.059 -3.985 2.010; N -1.079 -2.116 0.787; C -1.366 -2.519 -0.442; C -2.007 -3.847 -0.750; N -1.051 -1.668 -1.418; C -1.433 -1.900 -2.792; C -2.821 -1.338 -3.081; C -0.401 -1.261 -3.707; H -1.333 -2.744 4.087; H -0.308 -1.551 3.282; H -2.070 -1.424 3.166; H -2.152 -3.537 1.905; H -0.035 -4.627 1.127; H 0.894 -3.453 2.060; H -0.147 -4.622 2.893; H -2.901 -3.708 -1.358; H -1.317 -4.468 -1.326; H -2.281 -4.389 0.150; H -1.446 -2.976 -3.010; H -3.112 -1.515 -4.119; H -2.827 -0.260 -2.901; H -3.575 -1.786 -2.432; H -0.363 -0.181 -3.539; H 0.593 -1.669 -3.517; H -0.648 -1.426 -4.757"}}, {"species": "iPr-amd", "name": "the neutral radical of the N,N'-diisopropylacetamidinato ligand", "formula": "C8H17N2", "smiles": "CC([N]C(C)C)=NC(C)C", "spin": "doublet", "⟨S²⟩_in_ωB97M-V": 0.785}], "notes_on_the_results": {"doubts": ["Without the double hybrid the functionals' values of the reaction energy still span 49 kJ/mol, and no CCSD(T) decides between them."]}, "run_times": ["search over shapes, conformers and spins, with the learned potential OrbMol-v2, 3 runs (27 to 82 atoms): 97 to 1,909 s each on 4 vCPUs (AMD EPYC).", "PBE0-D3(BJ) relaxations and vibrations, in the DFT code (82 atoms): 253 s on one H200.", "single points in four functionals, with PBE0's charges and bond orders, in the DFT code (82 atoms): 92 s on one H200.", "PBE0-D3(BJ) relaxations and vibrations, in the DFT code (55 atoms): 3,478 s on 32 vCPUs (AMD EPYC).", "single points in four functionals, with PBE0's charges and bond orders, in the DFT code (55 atoms): 1,528 s on 32 vCPUs (AMD EPYC).", "PBE0-D3(BJ) relaxations and vibrations, in the DFT code (27 atoms): 157 s on 8 vCPUs (AMD EPYC).", "single points in four functionals, with PBE0's charges and bond orders, in the DFT code (27 atoms): 99 s on 8 vCPUs (AMD EPYC).", "PBE0 single points without and with spin–orbit coupling, in the DFT code (82 atoms): 194 s on 32 vCPUs (Intel Xeon).", "PBE0 single points without and with spin–orbit coupling, in the DFT code (55 atoms): 809 s on 16 vCPUs (AMD EPYC).", "PBE0 single points without and with spin–orbit coupling, in the DFT code (27 atoms): 185 s on 8 vCPUs (AMD EPYC).", "PBE0-D3(BJ) single points of the two unrelaxed fragments, in the DFT code (55 atoms): 79 s on 32 vCPUs (AMD EPYC)."]}